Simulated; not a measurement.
{"formula": "CsCuAlF6", "space_group": "Imma", "property": "effective masses", "method": {"name": "r²SCAN without spin–orbit coupling or phonons, as the bare bands' conductivity masses, averaged over each edge's carriers at 300 K", "program": "The DFT code and BoltzTraP2 26.3.1"}, "notes": ["A carrier's mass is the harmonic mean over directions.", "The distance to the next band is the least at one k-point, among the states within 0.1 eV of the edge.", "The moments are held in their order, which a real crystal may have lost at 300 K. Another order, even of nearly the same energy, can halve or double a heavy mass.", "Values are capped at 50 mₑ. A heavier mass is only rough, and the interpolation's noise can make it far too light.", "Coordinates of k are in the reciprocal axes of the conventional cell.", "The remaining notes are on the crystal's structure and ground state.", "r²SCAN can choose the wrong magnetic order, or give one to a crystal that really has none."], "caution": "Some of these results are doubtful; see the notes after them.", "structure": {"cell": {"a": 7.027, "b": 7.148, "c": 10.267}, "sites": [["Cs", "4e", 0, 0.25, 0.6306], ["Cu", "4c", 0.25, 0.25, 0.25], ["Al", "4a", 0, 0, 0], ["F", "4e", 0, 0.25, 0.3192], ["F", "4e", 0, 0.25, 0.957], ["F", "16j", 0.1812, 0.0376, 0.1198]], "relaxed_in": "r²SCAN", "starting_structure": "a calculated one from the Materials Project"}, "values": {"electron_mass_mₑ": 21, "electron_masses_by_direction_mₑ": {"along a": 7.5, "along c": "over 50", "along b": "over 50"}, "electron_density_of_states_mass_mₑ": 16, "effective_density_of_conduction_states_at_300_K_per_cm3": 1.6e+21, "conduction_bottom_at": "zone-boundary point k = (0.5, 0, 0.5)", "distance_to_the_next_conduction_band_of_its_spin_eV": 3.72, "hole_mass_mₑ": "over 50", "hole_masses_by_direction_mₑ": {"along c": "over 50", "along b": "over 50", "along a": "over 50"}, "hole_density_of_states_mass_mₑ": 29, "effective_density_of_valence_states_at_300_K_per_cm3": 3.9e+21, "valence_top_at": "zone-boundary point k = (0, 0, 1)", "distance_to_the_next_valence_band_of_its_spin_eV": 0.71}, "ground_state": {"method": "r²SCAN", "program": "dft", "energy_above_hull_meV_per_atom": 0, "magnetic_order": "antiferromagnetic"}, "notes_on_the_results": {"notes": ["Electrons, whose edge lies at the zone-boundary point k = (0.5, 0, 0.5): 7.46 mₑ along a, 150 along c and 190 along b, with a harmonic mean of 20.6. Their density-of-states mass, with all bands and valleys, is 15.8 mₑ. At the edge's own wavevector, the next band of its spin lies 5.32 eV higher. Among the states within 0.1 eV of the edge, that vertical distance falls to about 3.72 eV.", "Holes, whose edge lies at the zone-boundary point k = (0, 0, 1): 150 mₑ along c, 190 along b and 1100 along a, with a harmonic mean of 230. Their density-of-states mass, with all bands and valleys, is 28.7 mₑ. At the edge's own wavevector, the next band of its spin lies 0.75 eV lower. Among the states within 0.1 eV of the edge, that vertical distance falls to about 0.71 eV.", "The gap of these bands, 1.22 eV, is well under HSE06's, 4.66, but HSE06 can overstate the gaps of such compounds, so either may be the nearer.", "The remaining notes are on the crystal's structure and ground state.", "Without a U, the gap in r²SCAN of a compound with moments on an open d shell can be several times too narrow."], "on_the_method": {"known_error": "We have no test on magnets or on bands as narrow as its electrons' and holes', whose masses depend strongly on the functional, and whose real carriers often hop as small polarons."}}, "run_times": {"this_property": ["r²SCAN single point with band energies, 4 runs (18 atoms, 144 k-points, spin-polarised): from 25 s (bands at 58 k-points) to 88 s (bands at 320 k-points) on 16 vCPUs (Intel Xeon), summing to 4.3 min.", "BoltzTraP2, band interpolation and Boltzmann transport (18 atoms, 4 bands, 229 irreducible k-points): 5 s on 4 vCPUs (Intel Xeon).", "Together these used 69 vCPU-minutes."]}}